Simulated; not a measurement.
{"formula": "Li2ZnMn3O8", "space_group": "P2_13", "property": "magnetic ground state among collinear orders", "method": {"name": "r²SCAN+U (U = 1.7 eV on Mn)", "program": "dft", "known_error": "On oxides and halides with a U in our tests, it told rightly whether a magnet has a net moment or is an antiferromagnet in 158 of 184, missed measured ordered moments by 0.3 μB on average, and gave an order to 10 of 11 that really have none. Its competing phases and elements may have used any of our builds. Put on one zero, their energies agreed within 0.13 meV per atom in nine of ten, but about one magnetic run in fifty ended in another state."}, "notes": ["The moments are spins alone, and a site's is that within a sphere whose radius is about 0.4 of its atom's shortest bond.", "A label such as O2 counts that element's sites, in the structure's order.", "In our tests on oxides, the gap in r²SCAN with a U missed measured ones by 0.5 eV on average, and was about as often too wide as too narrow."], "caution": "Some of these results are doubtful; see the notes after them.", "values": {"magnetic_order": "ferromagnetic", "kind_of_order_is_decided_in_this_method": true, "net_moment_μB_per_formula_unit": 9.0, "magnetisation_T": 0.77, "site_moments_μB": {"Mn": 2.58, "O2": -0.04}, "list_of_orders": [{"order": "parallel spins", "energy_meV_per_magnetic_atom": 0}, {"order": "spins opposed in none of the Mn–Mn pairs at 2.83 Å, half at 2.92 Å and half at 5.03 Å", "energy_meV_per_magnetic_atom": 5.4}, {"order": "spins opposed in 1/3 of the Mn–Mn pairs at 2.83 Å, none at 2.92 Å and 2/3 at 5.03 Å", "energy_meV_per_magnetic_atom": 6.0}, {"order": "spins opposed in none of the Mn–Mn pairs at 2.83 Å, 2/3 at 2.92 Å and 2/3 at 5.03 Å", "energy_meV_per_magnetic_atom": 6.7}]}, "measured": ["Measured on LiZn0.5Mn1.5O4 (alloy, spinel): ordered moment 1.98 μB (powder, for Mn, 1.5 K, neutron diffraction).", "Measured on LiZn0.5Mn1.5O4 (alloy, spinel): saturation moment per atom 0.606 μB (4.2 K)."], "structure": {"cell": {"a": 8.162}, "sites": [["Li", "4a", 0.0037, 0.0037, 0.0037], ["Li", "4a", 0.6253, 0.6253, 0.6253], ["Zn", "4a", 0.2456, 0.2456, 0.2456], ["Mn", "12b", 0.125, 0.1287, 0.6267], ["O", "4a", 0.3853, 0.3853, 0.3853], ["O", "4a", 0.8647, 0.8647, 0.8647], ["O", "12b", 0.1006, 0.1274, 0.3914], ["O", "12b", 0.1215, 0.1499, 0.8559]], "relaxed_in": "r²SCAN+U (U = 1.7 eV on Mn)", "starting_structure": "a calculated one from the Materials Project"}, "ground_state": {"method": "r²SCAN+U", "program": "dft", "energy_above_hull_meV_per_atom": 0}, "notes_on_the_results": {"notes": ["By their coarse meshes of k-points, the list's energies can be several meV off.", "This is the lowest state found from 11 collinear starts. The list's distances and energies, per Mn, are from rougher runs with fewer k-points, on the structure relaxed from parallel spins. With the full k-points, and relaxed only where that promised a gain, the best other state lies 5.4 meV per Mn higher. The gap depends on the magnetic order: on the k-points of the final runs in r²SCAN+U, an order with opposed spins at +5.4 meV per Mn has a gap about 0.4 eV wider than the given order's. The list leaves out further states, from +7.0 up."]}}